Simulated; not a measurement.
{"formula": "MgFe6P4", "space_group": "P-6m2", "property": "magnetic ordering temperature, exchange couplings and magnons", "method": {"name": "r²SCAN linear response, with a classical Monte Carlo", "program": "The DFT code and UppASD 6.0.2"}, "notes": ["The spins are turned slightly, with all the electrons free to relax, and the energy is mapped on E = −Σ J e·e over pairs of unit vectors, so a positive J favours parallel spins.", "The model leaves out anisotropy, which can hold a collinear order against a small gain.", "The Curie–Weiss temperature is much rougher than an ordering temperature, and can have the wrong sign where couplings compete.", "A coupling's neighbours are the number of such pairs that an atom of its first site has, on average.", "An element's sites are numbered as they come in the structure.", "The remaining notes are on the crystal's structure and ground state.", "r²SCAN puts the magnetic metals Cr, Fe and Co too low in energy beside many of their compounds, so one that has been made can seem unstable, most of all where that element is among its competing phases.", "r²SCAN can give a metal moments that are too large, or that the real one lacks, and can choose the wrong order."], "caution": "Some of these results are doubtful; see the notes after them.", "structure": {"cell": {"a": 6.785, "c": 3.313}, "sites": [["Mg", "1a", 0, 0, 0], ["Fe", "3j", 0.5368, 0.4632, 0], ["Fe", "3k", 0.1987, 0.8013, 0.5], ["P", "1c", "1/3", "2/3", 0], ["P", "3k", 0.8213, 0.1787, 0.5]], "relaxed_in": "r²SCAN", "starting_structure": "a calculated one, made by putting other elements into a structure from the Materials Project or the Crystallography Open Database and relaxing it with the learned potential PET-OMat"}, "values": {"curie_temperature_K": null, "mean_field_temperature_K": null, "curie_weiss_temperature_K": 350, "model_keeps_the_order": false, "magnon_bandwidth_meV": null, "mean_spins_with_what_they_induce_μB": {"Fe1": 2.13, "Fe2": 1.52}, "chief_couplings": [{"pair": "Fe1–Fe1", "distance_Å": 2.64, "neighbours": 1.33, "spins": "parallel", "J_meV": 91.2}, {"pair": "Fe1–Fe1", "distance_Å": 2.64, "neighbours": 0.667, "spins": "parallel", "J_meV": 27.6}, {"pair": "Fe1–Fe1", "distance_Å": 3.31, "neighbours": 2, "spins": "parallel", "J_meV": 33.7}, {"pair": "Fe1–Fe1", "distance_Å": 4.24, "neighbours": 1.33, "spins": "parallel", "J_meV": -16.0}, {"pair": "Fe1–Fe1", "distance_Å": 4.24, "neighbours": 2.67, "spins": "parallel", "J_meV": -8.0}, {"pair": "Fe1–Fe2", "distance_Å": 2.68, "neighbours": 1.33, "spins": "parallel", "J_meV": 62.7}, {"pair": "Fe1–Fe2", "distance_Å": 2.68, "neighbours": 1.33, "spins": "opposed", "J_meV": -24.4}, {"pair": "Fe1–Fe2", "distance_Å": 2.68, "neighbours": 1.33, "spins": "opposed", "J_meV": -5.0}, {"pair": "Fe1–Fe2", "distance_Å": 4.23, "neighbours": 1.33, "spins": "opposed", "J_meV": -16.8}, {"pair": "Fe1–Fe2", "distance_Å": 4.23, "neighbours": 2.67, "spins": "half opposed", "J_meV": -8.7}, {"pair": "Fe2–Fe2", "distance_Å": 2.74, "neighbours": 2, "spins": "67% opposed", "J_meV": 9.4}, {"pair": "Fe2–Fe2", "distance_Å": 3.31, "neighbours": 2, "spins": "parallel", "J_meV": 22.0}, {"pair": "Fe2–Fe2", "distance_Å": 4.04, "neighbours": 2, "spins": "67% opposed", "J_meV": -49.0}]}, "ground_state": {"method": "r²SCAN", "program": "dft", "energy_above_hull_meV_per_atom": 41, "magnetic_order": "ferrimagnetic", "kind_of_order_is_decided_in_this_method": false}, "notes_on_the_results": {"notes": ["In this calculation it is a metal.", "All of one atom's couplings add up to: Fe1 +257, Fe2 +219 meV. In such a sum each counts as positive where it favours this order. The model fades them out between 12 and 24 Å, and each sum is of the faded ones, though the chief couplings are given whole. Couplings that aren't listed change these sums markedly. Pairs that the crystal's symmetry relates have different couplings in this order, which no Heisenberg model on a rigid lattice would give. One cause may be that the order strains the cell, so that the pairs' lengths differ from those listed by up to 0.08 Å. The couplings are therefore averaged, and then add up to: Fe1 +120, Fe2 +68.7 meV. In the model, parallel spins lie 18 meV per spin above this order, with the structure held.", "Cooled in UppASD, the model ends in a spiral or canted state, 39 meV per spin below this order. That gain is 45.3% of the cooled state's energy. In that state the Fe1–Fe2 pairs at 2.68 Å that are opposed in this order have a mean cosine of +0.77, and the Fe1–Fe2 pairs at 4.23 Å that are opposed in this order have a mean cosine of +0.15. That is for the averaged couplings. With those that were calculated, a small turn lowers this order's energy.", "In a classical Monte Carlo (UppASD) the cooled state orders at 355 K, against 722 K in mean field. Since that state isn't the collinear order that was calculated, neither of its temperatures is given as a value. Couplings from small turns may not hold so far from the calculated order, so they suggest only that turning some spins would lower it. In a ferrimagnet the Curie–Weiss temperature describes only the susceptibility far above the transition, and says little about the transition itself.", "The response is on a k-mesh of 864 points, with a smearing of 0.1 eV.", "A metal's distant couplings converge slowly. In our test on 142 metals of up to 16 atoms, by the force theorem, a k-mesh 1.5 times as fine, with the couplings faded out by 36 Å, changed the mean-field temperature by a median 1%. It changed those stiffnesses and magnon speeds that we would give as values by a median 3%, and one in ten by over 14%, and it reversed the order's stability against small turns in 9 of the metals.", "The remaining notes are on the crystal's structure and ground state.", "The magnetic order is undecided, since the lowest states are too close to rank with confidence.", "A non-collinear magnetic order, of which none was calculated, is likely to be lower.", "In its magnetic order, a distortion strains the crystal by up to 1.1% and shifts atoms by up to 0.09 Å, which is averaged out in the structure that is given."]}, "run_times": {"this_property": ["r²SCAN single point (11 atoms, 120 k-points, spin-polarised, light settings): 17 s on 4 vCPUs (AMD EPYC).", "r²SCAN single point with exchange couplings (11 atoms, 864 k-points, spin-polarised): 28 min on 16 vCPUs (Intel Xeon).", "UppASD, classical Heisenberg Monte Carlo temperature scan with the model's ground state (6 spins and 7,816 couplings per cell, supercells of some thousands of spins): 14 min on 4 vCPUs (AMD EPYC).", "Together these used 8.3 vCPU-hours."]}}